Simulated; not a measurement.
{"formula": "Cs3AsS4", "space_group": "I-43m", "property": "band gap", "method": {"name": "HSE06, without phonons or spin–orbit coupling, but for the values that name the coupling", "program": "dft", "known_error": "In our tests on 150 semiconductors to which it gave 1 to 4 eV, HSE06 missed the measured gap by 0.3 eV on average, and was up to about 1 eV too narrow in ionic ones."}, "caution": "The crystal's structure or ground state is in some doubt; see the notes after the results.", "values": {"band_gap_eV": 3.43, "gap_type": "indirect", "valence_top_at": "H", "conduction_bottom_at": "Γ", "least_direct_gap_eV": 3.48, "least_direct_gap_at": "H", "band_gap_with_spin_orbit_eV": 3.42}, "structure": {"cell": {"a": 8.269}, "sites": [["Cs", "6b", 0, 0.5, 0.5], ["As", "2a", 0, 0, 0], ["S", "8c", 0.1528, 0.1528, 0.1528]], "relaxed_in": "r²SCAN+rVV10", "starting_structure": "a calculated one, made by putting other elements into a structure from the Materials Project or the Crystallography Open Database and relaxing it with the learned potential PET-OMat"}, "ground_state": {"method": "r²SCAN+rVV10", "program": "dft", "energy_above_hull_meV_per_atom": 78, "band_gap_eV": 2.63, "magnetic_order": "none"}, "notes_on_the_results": {"notes": ["The gap with spin–orbit coupling is HSE06's, less the 0.01 eV that the coupling takes from the gap in r²SCAN on this structure.", "The remaining notes are on the crystal's structure and ground state.", "The crystal lies 78 meV per atom above another structure of this formula, one from Alexandria in space group Pnma."]}, "run_times": {"this_property": ["HSE06 single point (8 atoms, 32 k-points): 9 s on 16 vCPUs (AMD EPYC).", "r²SCAN single point, 2 runs (8 atoms): 6 s (6×6×6 k-mesh) and 7 s (32 k-points) on 4 vCPUs (AMD EPYC).", "r²SCAN single point with band energies, 2 runs (8 atoms, 32 k-points): 5 s (bands at 4 k-points) and 8 s (bands at 19 k-points) on 4 vCPUs (AMD EPYC).", "r²SCAN+SOC single point with band energies (8 atoms, 32 k-points, with a search for the band edges over many further k-points): 24 s on 16 vCPUs (Intel Xeon).", "Together these used 11 vCPU-minutes.", "Of these, the runs added for a study of the band edges with spin–orbit coupling (methods run: r²SCAN, r²SCAN+SOC) used 8.1 vCPU-minutes.", "A calculation may also rest on runs that weren't added for it."]}}